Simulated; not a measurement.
{"formula": "PbHoInBr6", "space_group": "P-31c", "property": "Bader charges", "method": {"name": "r²SCAN+rVV10, with Bader's analysis of the density", "program": "our DFT code", "known_error": "In our tests on ten compounds of lanthanides with 4f in the core, our DFT code's charge on the lanthanide was 0.03 to 0.08 e higher than VASP's, and no other element's differed by more."}, "notes": ["A Bader charge is not an oxidation state: in a salt it's usually smaller, and in an alloy it also counts how the atoms share the space.", "Our own script averages the atoms' charges, and gives any maximum of the density on a bond between two like atoms of a non-metal or metalloid to those atoms.", "The values leave out spin–orbit coupling.", "The remaining notes are on the crystal's structure and ground state.", "Ho is calculated as trivalent, with its 4f electrons held in the core, so their moment and levels are left out. Its PAW file is pslibrary's, regenerated with an added f projector that was set by agreement with VASP.", "The gap in r²SCAN+rVV10 is usually too narrow, but the 4f levels that are left out, above all Pr's and Tb's, can really lie inside a wide gap, and make the real one narrower still.", "With spin–orbit coupling a gap in r²SCAN+rVV10 is usually too narrow, so it needn't be nearer the real one than the gap without.", "The ground state's values with spin–orbit coupling are our DFT code's without it, plus the changes that VASP finds in r²SCAN, since our DFT code can't add it with our PAW files that hold 4f electrons in the core."], "caution": "The crystal's structure or ground state is in some doubt; see the notes after the results.", "values": {"mean_charges_e": {"Pb": 1.21, "Ho": 2.02, "In": 0.78, "Br": -0.67}, "mean_basin_volumes_Å3": {"Pb": 25.4, "Ho": 15.6, "In": 31.7, "Br": 41.2}}, "structure": {"cell": {"a": 7.524, "c": 13.342}, "sites": [["Pb", "2c", "1/3", "2/3", 0.25], ["Ho", "2d", "2/3", "1/3", 0.25], ["In", "2b", 0, 0, 0], ["Br", "12i", 0.024, 0.3772, 0.6281]], "relaxed_in": "r²SCAN+rVV10", "starting_structure": "a calculated one from the Alexandria database"}, "ground_state": {"method": "r²SCAN+rVV10", "program": "our DFT code", "energy_above_hull_meV_per_atom": 33, "magnetic_order_without_4f_moments": "none"}, "notes_on_the_results": {"notes": ["The basins leave out 2% of the cell, where the density is under 0.001 electrons per bohr³.", "The remaining notes are on the crystal's structure and ground state.", "The ground state's band edges weren't searched for again with spin–orbit coupling, so its gap with that may be too wide."]}, "run_times": {"this_property": ["Our DFT code, r²SCAN+rVV10 single point with Bader charges (18 atoms, 75 k-points): 11 s on 16 vCPUs (AMD EPYC)."]}}